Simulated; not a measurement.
{"formula": "Y5Pd4Pt", "space_group": "P4/mmm", "property": "Bader charges", "method": {"name": "r²SCAN, with Bader's analysis of the density", "program": "our DFT code", "known_error": "In our tests on over 100 crystals, our DFT code's and VASP's mean charges of an element differed by 0.01 e in the median, and by about 0.3 e at most, in perchlorates, where our DFT code's match a calculation with all the electrons."}, "notes": ["Sites are numbered by element in the order of the structure's list, and are given only where an element's atoms differ by 0.05 e or more.", "A Bader charge is not an oxidation state: in a salt it's usually smaller, and in an alloy it also counts how the atoms share the space.", "Our own script averages the atoms' charges, and gives any maximum of the density on a bond between two like atoms of a non-metal or metalloid to those atoms.", "Electrons between the atoms, as in an electride, count as an atom's unless the density has a maximum there.", "The values leave out spin–orbit coupling."], "values": {"mean_charges_e": {"Y": 1.67, "Pd": -1.63, "Pt": -1.86}, "charges_of_unlike_sites_e": {"Y1": 1.65, "Y2": 1.65, "Y3": 1.71}, "mean_basin_volumes_Å3": {"Y": 15.3, "Pd": 27.1, "Pt": 28.4}}, "structure": {"cell": {"a": 3.491, "c": 17.508}, "sites": [["Y", "1a", 0, 0, 0], ["Y", "2g", 0, 0, 0.2005], ["Y", "2g", 0, 0, 0.4018], ["Pd", "2h", 0.5, 0.5, 0.1001], ["Pd", "2h", 0.5, 0.5, 0.3001], ["Pt", "1d", 0.5, 0.5, 0.5]], "relaxed_in": "r²SCAN", "starting_structure": "a calculated one from the Alexandria database"}, "ground_state": {"method": "r²SCAN", "program": "our DFT code", "energy_above_hull_meV_per_atom": 44, "magnetic_order": "none"}, "run_times": {"this_property": ["Our DFT code, r²SCAN single point with Bader charges (10 atoms, 392 k-points): 39 s on 4 vCPUs (Intel Xeon)."]}}